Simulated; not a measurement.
{"formula": "Mg3Cu2", "space_group": "P-3m1", "property": "orbital make-up of the electronic states", "method": {"name": "r²SCAN, with Löwdin's projections of the states", "program": "our DFT code", "known_error": "In our tests on 61 crystals, our DFT code and VASP agreed within 0.05 eV on a centre and 1 point on a share nine times in ten, but another choice of orbitals often changes a share by 10 to 60% of itself, and typically moves a centre by 0.1 eV, or by 0.3 for an early metal's d and 0.7 for a metal's p."}, "notes": ["Our DFT code projects the states on free atoms' orbitals, made orthogonal by Löwdin's method, and our own script averages over energy, so counts and shares are approximate.", "A shell's centre is the mean energy of the middle 80% of its filled states, over all its element's atoms, and its marks are the means around their 10% and 90% points. Its count includes its share of the bonds, so a formally empty shell has one too.", "Energies are from the Fermi level, and states are counted down to −12 eV. A shell may have gaps between its marks, so its centre is a mean and needn't be a level. Weight in a distant band can pull a mark far out, and the centre too.", "Densities of states are of both spins, and are converged to about 5%, except beside narrow peaks and in dips. Those at the Fermi level are averaged over about 0.1 eV, so beside a steep edge they take in its tail."], "caution": "Some of these results are doubtful; see the notes after them.", "structure": {"cell": {"a": 4.401, "c": 5.358}, "sites": [["Mg", "1a", 0, 0, 0], ["Mg", "2d", "1/3", "2/3", 0.3508], ["Cu", "2d", "1/3", "2/3", 0.866]], "relaxed_in": "r²SCAN", "starting_structure": "a calculated one from the Alexandria database"}, "values": {"filled_shells": {"Cu 3d": {"electrons_per_atom": 9.9, "centre_eV": -3.14, "lower_mark_eV": -3.7, "upper_mark_eV": -2.6}}, "states_at_the_fermi_level_per_eV_per_atom": 0.46, "mean_states_per_eV_per_atom_in_ranges_from_the_fermi_level": {"−1.5 to 0 eV": 0.38, "−0.3 to 0 eV": 0.45, "0 to 0.3 eV": 0.44, "0 to 1.5 eV": 0.27}, "shares_at_the_fermi_level_percent": {"Cu 3d": 5, "the rest": 95}, "states_at_the_fermi_level_per_eV_per_atom_of_its_element": {"Cu 3d": 0.053}}, "ground_state": {"method": "r²SCAN", "program": "our DFT code", "energy_above_hull_meV_per_atom": 101, "magnetic_order": "none"}, "notes_on_the_results": {"notes": ["Within 1.5 eV of the Fermi level the density of states, per eV and atom and averaged over about 0.1 eV, is highest (0.47) at −0.05 eV. Within 1.5 eV of the Fermi level it is lowest (0.17) at the upper end of that range.", "The rest of the states lies in shells that aren't named, such as most elements' outer s, or in no orbital, as between the atoms. At the Fermi level it is so large that the named shells are a poor description. Most metals' empty p shells aren't projected on, so their neighbours' counts and shares take in part of that weight.", "The remaining notes are on the crystal's structure and ground state.", "Another structure of this formula, one from Alexandria in space group P4/mbm, lies 46 meV per atom below the crystal."]}, "run_times": {"this_property": ["Our DFT code, r²SCAN single point with density of states (5 atoms, 567 k-points, 3,468-point k-mesh for the density of states): 31 s on 4 vCPUs (Intel Xeon)."]}}